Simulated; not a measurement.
{"formula": "MoO2(HPO4)·H2O", "space_group": "P2_1/m", "property": "infrared spectrum", "method": {"name": "r²SCAN+rVV10, from the harmonic vibrations at Γ and the Born charges, with the response to a field in r²SCAN", "program": "dft", "known_error": "In our tests of r²SCAN on 200 measured infrared and Raman lines of 41 crystals, half of the frequencies were within 1.6% and nine in ten within 7%, soft ones worst, but no intensity was compared with a measurement."}, "notes": ["By symmetry, the optical modes are 23Ag + 13Bg, seen in Raman spectra alone; and 12Au + 21Bu, seen in infrared spectra alone.", "Only a few kinds of bond are examined in naming a mode's motion, so it may also stretch others.", "The lines are at their harmonic, transverse frequencies, and a negative one is imaginary. Stability away from Γ wasn't calculated. Intensities are areas, averaged over directions and for a mole of the formula as it's written. A relative one has the largest as 100, and is null where symmetry forbids the line. Brackets give the direction of the field that is absorbed. Only the main shares of the kinetic energy are given.", "Harmonic stretches of bonds to H lie several per cent above the real ones.", "The remaining notes are on the crystal's structure and ground state.", "In a wide-gap oxide of Ti, V, Nb, Ta, Mo or W, the gap in r²SCAN+rVV10 is typically 0 to 15% below the measured edge of absorption, by our tests."], "caution": "Some of these results are doubtful; see the notes after them.", "values": {"infrared_active_lines": 33, "strongest_line_cm-1": null, "as_calculated_for_the_unstable_structure": {"strongest_line_cm-1": 3055, "its_intensity_km_per_mol": 3516, "total_intensity_km_per_mol": 13826, "highest_polar_longitudinal_frequency_cm-1": 3752, "lines": [{"frequency_cm-1": -209, "symmetry": "Au (∥ b)", "relative_intensity": 15, "raman_active": false, "kinetic_energy": "H 84%", "motion": "turns H₂O groups"}, {"frequency_cm-1": -193, "symmetry": "Bg", "relative_intensity": null, "raman_active": true, "kinetic_energy": "H 63%, O 35%"}, {"frequency_cm-1": -21, "symmetry": "Bg", "relative_intensity": null, "raman_active": true, "kinetic_energy": "O 97%"}, {"frequency_cm-1": 48, "symmetry": "Ag", "relative_intensity": null, "raman_active": true, "kinetic_energy": "O 51%, Mo 42%"}, {"frequency_cm-1": 81, "symmetry": "Au (∥ b)", "relative_intensity": 0, "raman_active": false, "kinetic_energy": "O 90%"}, {"frequency_cm-1": 88, "symmetry": "Bg", "relative_intensity": null, "raman_active": true, "kinetic_energy": "O 50%, Mo 35%, P 15%"}, {"frequency_cm-1": 116, "symmetry": "Bu (⊥ b)", "relative_intensity": 0, "raman_active": false, "kinetic_energy": "O 77%"}, {"frequency_cm-1": 117, "symmetry": "Ag", "relative_intensity": null, "raman_active": true, "kinetic_energy": "O 52%, Mo 28%, P 18%"}, {"frequency_cm-1": 133, "symmetry": "Ag", "relative_intensity": null, "raman_active": true, "kinetic_energy": "O 65%, Mo 18%"}, {"frequency_cm-1": 135, "symmetry": "Bg", "relative_intensity": null, "raman_active": true, "kinetic_energy": "O 59%, Mo 34%"}, {"frequency_cm-1": 155, "symmetry": "Au (∥ b)", "relative_intensity": 0, "raman_active": false, "kinetic_energy": "O 94%", "motion": "shifts H₂O groups"}, {"frequency_cm-1": 178, "symmetry": "Bg", "relative_intensity": null, "raman_active": true, "kinetic_energy": "O 95%"}, {"frequency_cm-1": 182, "symmetry": "Bu (⊥ b)", "relative_intensity": 2, "raman_active": false, "kinetic_energy": "O 84%", "motion": "turns HPO₄ groups"}, {"frequency_cm-1": 191, "symmetry": "Ag", "relative_intensity": null, "raman_active": true, "kinetic_energy": "O 77%, Mo 16%"}, {"frequency_cm-1": 221, "symmetry": "Au (∥ b)", "relative_intensity": 3, "raman_active": false, "kinetic_energy": "O 89%"}, {"frequency_cm-1": 224, "symmetry": "Bg", "relative_intensity": null, "raman_active": true, "kinetic_energy": "O 93%"}, {"frequency_cm-1": 231, "symmetry": "Au (∥ b)", "relative_intensity": 8, "raman_active": false, "kinetic_energy": "O 75%, Mo 21%"}, {"frequency_cm-1": 232, "symmetry": "Ag", "relative_intensity": null, "raman_active": true, "kinetic_energy": "O 66%, Mo 20%"}, {"frequency_cm-1": 242, "symmetry": "Bu (⊥ b)", "relative_intensity": 1, "raman_active": false, "kinetic_energy": "O 79%"}, {"frequency_cm-1": 253, "symmetry": "Ag", "relative_intensity": null, "raman_active": true, "kinetic_energy": "O 71%, Mo 21%"}, {"frequency_cm-1": 257, "symmetry": "Bu (⊥ b)", "relative_intensity": 2, "raman_active": false, "kinetic_energy": "O 69%, H 16%", "motion": "shifts H₂O groups"}, {"frequency_cm-1": 272, "symmetry": "Au (∥ b)", "relative_intensity": 1, "raman_active": false, "kinetic_energy": "O 93%", "motion": "turns HPO₄ groups"}, {"frequency_cm-1": 284, "symmetry": "Bu (⊥ b)", "relative_intensity": 0, "raman_active": false, "kinetic_energy": "O 58%, Mo 26%"}, {"frequency_cm-1": 291, "symmetry": "Bg", "relative_intensity": null, "raman_active": true, "kinetic_energy": "O 76%"}, {"frequency_cm-1": 298, "symmetry": "Ag", "relative_intensity": null, "raman_active": true, "kinetic_energy": "O 77%"}, {"frequency_cm-1": 333, "symmetry": "Au (∥ b)", "relative_intensity": 9, "raman_active": false, "kinetic_energy": "O 88%"}, {"frequency_cm-1": 369, "symmetry": "Ag", "relative_intensity": null, "raman_active": true, "kinetic_energy": "O 91%"}, {"frequency_cm-1": 371, "symmetry": "Bu (⊥ b)", "relative_intensity": 2, "raman_active": false, "kinetic_energy": "O 91%"}, {"frequency_cm-1": 385, "symmetry": "Bg", "relative_intensity": null, "raman_active": true, "kinetic_energy": "O 95%", "motion": "bends HPO₄ groups"}, {"frequency_cm-1": 403, "symmetry": "Ag", "relative_intensity": null, "raman_active": true, "kinetic_energy": "O 80%"}, {"frequency_cm-1": 408, "symmetry": "Au (∥ b)", "relative_intensity": 2, "raman_active": false, "kinetic_energy": "O 91%"}, {"frequency_cm-1": 410, "symmetry": "Bu (⊥ b)", "relative_intensity": 3, "raman_active": false, "kinetic_energy": "O 72%, Mo 21%", "motion": "shifts H₂O groups"}, {"frequency_cm-1": 423, "symmetry": "Bg", "relative_intensity": null, "raman_active": true, "kinetic_energy": "O 76%, H 15%"}, {"frequency_cm-1": 426, "symmetry": "Ag", "relative_intensity": null, "raman_active": true, "kinetic_energy": "O 82%", "motion": "bends HPO₄ groups"}, {"frequency_cm-1": 437, "symmetry": "Bu (⊥ b)", "relative_intensity": 0, "raman_active": false, "kinetic_energy": "O 88%", "motion": "bends HPO₄ groups"}, {"frequency_cm-1": 491, "symmetry": "Au (∥ b)", "relative_intensity": 6, "raman_active": false, "kinetic_energy": "H 94%", "motion": "turns H₂O groups"}, {"frequency_cm-1": 494, "symmetry": "Bg", "relative_intensity": null, "raman_active": true, "kinetic_energy": "H 90%", "motion": "turns H₂O groups"}, {"frequency_cm-1": 518, "symmetry": "Bu (⊥ b)", "relative_intensity": 3, "raman_active": false, "kinetic_energy": "O 71%, P 18%", "motion": "bends HPO₄ groups"}, {"frequency_cm-1": 525, "symmetry": "Ag", "relative_intensity": null, "raman_active": true, "kinetic_energy": "O 73%, P 19%", "motion": "bends HPO₄ groups"}, {"frequency_cm-1": 544, "symmetry": "Au (∥ b)", "relative_intensity": 0, "raman_active": false, "kinetic_energy": "O 45%, P 41%", "motion": "bends HPO₄ groups"}, {"frequency_cm-1": 563, "symmetry": "Ag", "relative_intensity": null, "raman_active": true, "kinetic_energy": "O 48%, H 37%, P 15%"}, {"frequency_cm-1": 571, "symmetry": "Bu (⊥ b)", "relative_intensity": 3, "raman_active": false, "kinetic_energy": "O 49%, H 34%, P 17%", "motion": "bends HPO₄ groups"}, {"frequency_cm-1": 575, "symmetry": "Bg", "relative_intensity": null, "raman_active": true, "kinetic_energy": "O 51%, P 31%", "motion": "bends HPO₄ groups"}, {"frequency_cm-1": 628, "symmetry": "Bu (⊥ b)", "relative_intensity": 1, "raman_active": false, "kinetic_energy": "O 43%, H 39%, P 16%"}, {"frequency_cm-1": 629, "symmetry": "Ag", "relative_intensity": null, "raman_active": true, "kinetic_energy": "O 45%, H 42%"}, {"frequency_cm-1": 759, "symmetry": "Au (∥ b)", "relative_intensity": 5, "raman_active": false, "kinetic_energy": "H 95%", "motion": "bends HPO₄ groups"}, {"frequency_cm-1": 773, "symmetry": "Bg", "relative_intensity": null, "raman_active": true, "kinetic_energy": "H 93%", "motion": "bends HPO₄ groups"}, {"frequency_cm-1": 899, "symmetry": "Ag", "relative_intensity": null, "raman_active": true, "kinetic_energy": "O 81%", "motion": "stretches Mo–O"}, {"frequency_cm-1": 903, "symmetry": "Bu (⊥ b)", "relative_intensity": 28, "raman_active": false, "kinetic_energy": "O 81%", "motion": "stretches Mo–O"}, {"frequency_cm-1": 957, "symmetry": "Bu (⊥ b)", "relative_intensity": 12, "raman_active": false, "kinetic_energy": "O 74%, P 24%", "motion": "stretches P–O"}, {"frequency_cm-1": 958, "symmetry": "Ag", "relative_intensity": null, "raman_active": true, "kinetic_energy": "O 73%, P 24%", "motion": "stretches P–O"}, {"frequency_cm-1": 984, "symmetry": "Bu (⊥ b)", "relative_intensity": 14, "raman_active": false, "kinetic_energy": "O 87%", "motion": "stretches Mo–O"}, {"frequency_cm-1": 986, "symmetry": "Au (∥ b)", "relative_intensity": 74, "raman_active": false, "kinetic_energy": "O 62%, P 37%", "motion": "stretches P–O antisymmetrically"}, {"frequency_cm-1": 989, "symmetry": "Ag", "relative_intensity": null, "raman_active": true, "kinetic_energy": "O 88%", "motion": "stretches Mo–O"}, {"frequency_cm-1": 990, "symmetry": "Bg", "relative_intensity": null, "raman_active": true, "kinetic_energy": "O 61%, P 38%", "motion": "stretches P–O antisymmetrically"}, {"frequency_cm-1": 1089, "symmetry": "Bu (⊥ b)", "relative_intensity": 7, "raman_active": false, "kinetic_energy": "O 84%", "motion": "stretches P–O symmetrically"}, {"frequency_cm-1": 1094, "symmetry": "Ag", "relative_intensity": null, "raman_active": true, "kinetic_energy": "O 73%, P 23%", "motion": "stretches P–O"}, {"frequency_cm-1": 1124, "symmetry": "Ag", "relative_intensity": null, "raman_active": true, "kinetic_energy": "O 70%, P 22%", "motion": "stretches P–O"}, {"frequency_cm-1": 1163, "symmetry": "Bu (⊥ b)", "relative_intensity": 6, "raman_active": false, "kinetic_energy": "H 51%, O 38%", "motion": "bends HPO₄ groups"}, {"frequency_cm-1": 1202, "symmetry": "Ag", "relative_intensity": null, "raman_active": true, "kinetic_energy": "H 78%", "motion": "bends HPO₄ groups"}, {"frequency_cm-1": 1214, "symmetry": "Bu (⊥ b)", "relative_intensity": 31, "raman_active": false, "kinetic_energy": "H 38%, O 36%, P 26%"}, {"frequency_cm-1": 1597, "symmetry": "Ag", "relative_intensity": null, "raman_active": true, "kinetic_energy": "H 92%", "motion": "bends H₂O groups"}, {"frequency_cm-1": 1601, "symmetry": "Bu (⊥ b)", "relative_intensity": 10, "raman_active": false, "kinetic_energy": "H 92%", "motion": "bends H₂O groups"}, {"frequency_cm-1": 3043, "symmetry": "Ag", "relative_intensity": null, "raman_active": true, "kinetic_energy": "H 93%", "motion": "stretches O–H"}, {"frequency_cm-1": 3055, "symmetry": "Bu (⊥ b)", "relative_intensity": 100, "raman_active": false, "kinetic_energy": "H 93%", "motion": "stretches O–H"}, {"frequency_cm-1": 3639, "symmetry": "Ag", "relative_intensity": null, "raman_active": true, "kinetic_energy": "H 96%", "motion": "stretches O–H"}, {"frequency_cm-1": 3639, "symmetry": "Bu (⊥ b)", "relative_intensity": 13, "raman_active": false, "kinetic_energy": "H 96%", "motion": "stretches O–H"}, {"frequency_cm-1": 3732, "symmetry": "Ag", "relative_intensity": null, "raman_active": true, "kinetic_energy": "H 93%", "motion": "stretches O–H antisymmetrically"}, {"frequency_cm-1": 3734, "symmetry": "Bu (⊥ b)", "relative_intensity": 27, "raman_active": false, "kinetic_energy": "H 93%", "motion": "stretches O–H antisymmetrically"}]}}, "structure": {"cell": {"a": 6.652, "b": 6.317, "c": 6.994, "beta": 110.7}, "sites": [["Mo", "2e", 0.2228, 0.25, 0.3351], ["H", "2e", 0.5008, 0.25, 0.8021], ["H", "2e", 0.7542, 0.25, 0.2047], ["H", "2e", 0.8429, 0.25, 0.4445], ["P", "2e", 0.8394, 0.25, 0.8342], ["O", "2e", 0.0421, 0.25, 0.0184], ["O", "2e", 0.2896, 0.25, 0.5952], ["O", "2e", 0.4603, 0.25, 0.2989], ["O", "2e", 0.6458, 0.25, 0.9125], ["O", "2e", 0.8841, 0.25, 0.325], ["O", "4f", 0.1765, 0.5602, 0.3073]], "relaxed_in": "r²SCAN+rVV10", "starting_structure": "a measured one, of the deuterated compound, from the Crystallography Open Database"}, "ground_state": {"method": "r²SCAN+rVV10", "program": "dft", "energy_above_hull_meV_per_atom": 0, "magnetic_order": "none"}, "notes_on_the_results": {"notes": ["No line or strength counts as a value, since the structure is unstable.", "The Born charges, as means over directions and each element's atoms, are 5.07 for Mo, 0.69 for H, 4.15 for P and −1.61 for O. A line's dipole needn't follow from the mean Born charges, since their principal values run from 3.98 to 6.38 for Mo, from 0.34 to 1.88 for H, from 2.65 to 5.33 for P and from −4.43 to −0.49 for O.", "An imaginary frequency means that in r²SCAN+rVV10 the crystal would distort along that vibration. Moving the atoms along the vibration at 209i cm⁻¹ would lower the space group to P2_1."]}, "run_times": {"this_property": ["r²SCAN+rVV10 finite-difference Γ-point phonons with their ground state (24 atoms, 36 k-points): 2.0 min on 16 vCPUs (AMD EPYC).", "r²SCAN DFPT permittivity and Born charges with their ground state (24 atoms, 36 k-points, further k-points of its own for the field's response): 21 s on 16 vCPUs (AMD EPYC).", "Together these used 38 vCPU-minutes."]}}